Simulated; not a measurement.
{"formula": "Na2CdSiO4", "space_group": "I-4", "property": "refractive index and optical absorption", "method": {"name": "r²SCAN by independent particles, moved to HSE06's gap, without excitons, local fields, phonons or spin–orbit coupling", "program": "dft", "known_error": "In our tests on 54 crystals with direct gaps over 1.2 eV, it missed the refractive index measured below the gap by 3% on average, while Abbe numbers were about a quarter too high, and absorption near the edge was often only half the measured."}, "notes": ["The remaining notes are on the crystal's structure and ground state.", "The gap in r²SCAN is typically 20 to 30% too narrow, by our tests."], "values": {"refractive_index_at_long_wavelengths": 1.64, "electronic_permittivity": 2.68, "refractive_index_at_589_nm": 1.66, "refractive_index_at_589_nm_by_polarisation": {"across c": 1.65, "along c": 1.68}, "birefringence_at_long_wavelengths": 0.019, "birefringence_at_589_nm": 0.021, "abbe_number": 38, "onset_of_direct_absorption_at_1_per_μm_eV": 4.64, "onset_above_band_gap_eV": 0.53, "onset_of_direct_absorption_at_10_per_μm_eV": 5.25, "direct_absorption_at_589_nm_per_μm": 0, "efficiency_of_an_ideal_solar_cell_0.5_μm_thick_by_direct_absorption_percent": 0.0}, "structure": {"cell": {"a": 5.03, "c": 8.642}, "sites": [["Na", "2a", 0, 0, 0], ["Na", "2c", 0, 0.5, 0.25], ["Cd", "2b", 0, 0, 0.5], ["Si", "2d", 0, 0.5, 0.75], ["O", "8g", 0.1853, 0.3012, 0.6446]], "relaxed_in": "r²SCAN", "starting_structure": "a calculated one from the Alexandria database"}, "ground_state": {"method": "r²SCAN", "program": "dft", "energy_above_hull_meV_per_atom": 23, "magnetic_order": "none"}, "notes_on_the_results": {"notes": ["Every transition is moved up by 1.14 eV, which makes the least direct gap 4.61 eV, as in HSE06. The band gap in HSE06 is 4.11 eV, and without phonons nothing is absorbed between the two.", "The transition across r²SCAN's least direct gap, at Γ, is allowed: its Kane energy 2|p|²/m is 1.23 eV, as a mean over polarisations (1.9 across c and 0.00 along c). That is summed over the 2 transitions within about 0.03 eV of the lowest.", "Some polarisation reaches 1 per μm at 4.63 eV, and at 4.77 eV all of them do, a spread of 0.14 eV. By axis, it is first reached at 4.63 eV across c and 4.77 eV along c.", "Up to 12 eV, the mean ε₂, smoothed by 0.1 eV, has peaks of 1.7 at 6.9 eV and 2.3 at 10.2 eV.", "The onsets share the error of HSE06's gap. In our tests on crystals other than halides to which it gave 4 to 6 eV, HSE06 missed 14 measured band gaps by 0.4 eV on average, nearly always too narrow, and 28 edges of absorption by as much, either way."]}, "run_times": {"this_property": ["HSE06 single point with band energies (8 atoms, 75 k-points, bands at 4 k-points): 29 s on 16 vCPUs (Intel Xeon).", "r²SCAN single point with independent-particle optics (8 atoms, 144 k-points, 36-point k-mesh for the optics, 58 bands, k·p interpolation between the k-points): 31 s on 4 vCPUs (Intel Xeon).", "r²SCAN single point with independent-particle optics (8 atoms, 144 k-points, 1 k-point for the optics, 14 empty bands): 11 s on 4 vCPUs (Intel Xeon).", "Together these used 11 vCPU-minutes."]}}